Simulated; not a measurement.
{"formula": "K3Nb2AsSe11", "space_group": "Cc", "property": "relaxed structure and ground state", "method": {"name": "PBE+D3", "program": "dft", "in_general": "The crystal is relaxed with density functional theory in a plane-wave PAW code, using PBE+D3, with spin. That is PBE, a GGA functional, with the D3(BJ) correction for dispersion forces. DFT starts from a learned potential's guess (PET-MAD or PET-OMat) where that lies near the starting structure, and from the starting structure too where the guess goes far. A few collinear magnetic orders are tried wherever a moment survives, and the relaxation keeps the starting symmetry unless such an order lowers it. All this is at 0 K, for perfectly ordered crystals, without zero-point energy, spin–orbit coupling or a Hubbard U."}, "values": {"volume_Å3_per_atom": 26.78, "density_g_per_cm3": 4.55, "formation_energy_eV_per_atom": -0.715, "band_gap_eV": 1.11, "least_direct_gap_eV": 1.19, "magnetic_order": "none"}, "structure": {"cell": {"a": 14.822, "b": 12.737, "c": 9.801, "beta": 100.17}, "sites": [["K", "4a", 0, 0.0706, 0], ["K", "4a", 0.1173, 0.4195, 0.7511], ["K", "4a", 0.2447, 0.0758, 0.6604], ["Nb", "4a", 0.2013, 0.2257, 0.2669], ["Nb", "4a", 0.3836, 0.2948, 0.0783], ["As", "4a", 0.4648, 0.1546, 0.8042], ["Se", "4a", 0.0398, 0.1709, 0.6633], ["Se", "4a", 0.0876, 0.3151, 0.0692], ["Se", "4a", 0.1198, 0.3483, 0.4266], ["Se", "4a", 0.1256, 0.0739, 0.3288], ["Se", "4a", 0.2044, 0.2028, 0.0015], ["Se", "4a", 0.2973, 0.4704, 0.0217], ["Se", "4a", 0.3092, 0.4065, 0.2514], ["Se", "4a", 0.3358, 0.2447, 0.4806], ["Se", "4a", 0.3716, 0.152, 0.2838], ["Se", "4a", 0.394, 0.3239, 0.8146], ["Se", "4a", 0.3896, 0.0922, -0.0038]], "relaxed_in": "PBE+D3", "starting_structure": "a measured one from the Crystallography Open Database", "before_relaxation": {"space_group": "Cc", "cell": {"a": 14.944, "b": 12.916, "c": 9.945, "beta": 100.48}, "sites": [["K", "4a", 0, 0.0692, 0], ["K", "4a", 0.1208, 0.4221, 0.7505], ["K", "4a", 0.2489, 0.078, 0.6702], ["Nb", "4a", 0.2021, 0.2239, 0.2709], ["Nb", "4a", 0.3884, 0.2899, 0.0876], ["As", "4a", 0.4673, 0.15, 0.8173], ["Se", "4a", 0.0402, 0.171, 0.6713], ["Se", "4a", 0.091, 0.3084, 0.0701], ["Se", "4a", 0.1225, 0.3463, 0.427], ["Se", "4a", 0.1291, 0.0753, 0.3299], ["Se", "4a", 0.2063, 0.2005, 0.0109], ["Se", "4a", 0.3021, 0.4624, 0.0239], ["Se", "4a", 0.3104, 0.4042, 0.2477], ["Se", "4a", 0.3349, 0.2446, 0.4818], ["Se", "4a", 0.3718, 0.1534, 0.2936], ["Se", "4a", 0.3966, 0.3143, 0.8261], ["Se", "4a", 0.4023, 0.0913, 0.0114]]}}, "measured": ["Measured at an unlisted temperature: a = 14.944 Å, b = 12.916 Å, c = 9.945 Å and β = 100.48° (Do and Kanatzidis, Journal of Alloys and Compounds 381, 41, 2004; COD 1536467). The relaxed volume is 3.5% smaller. In the measured cell, the relaxed fractional coordinates put every atom within 0.17 Å of its measured place. One Se atom's nearest Se in the measured crystal lies at 2.37 Å, and in the relaxed one those two lie 2.43 Å apart. Either the calculation or the measurement may be at fault, since published coordinates are often much less sure than the cell."], "notes_on_the_results": {"notes": ["Relaxed K₃Nb₂AsSe₁₁: space group Cc, 34 atoms in the primitive cell, 26.78 Å³ per atom, 4.55 g/cm³", "Neighbours: K1 has 11 Se at 3.28 to 3.94 Å [1 more Se at 4.38 Å]. K2 has 10 Se at 3.31 to 3.83 Å and 1 As at 3.84 Å [1 more Se at 4.03 Å]. K3 has 9 Se at 3.22 to 3.88 Å and 1 As at 3.47 Å [1 more Se at 4.00 Å]. Nb1 and Nb2 have 7 Se at 2.36 to 2.88 Å [distorted NbSe₇ pentagonal bipyramid]. As has 3 Se (1 at 2.40, 1 at 2.41 and 1 at 2.48 Å) and 2 K at 3.47 and 3.84 Å. Se1 and Se4 have 1 Nb at 2.36 to 2.37 Å and 4 K at 3.24 to 3.68 Å. Se2 has 1 Se at 2.43 Å, 1 Nb at 2.60 Å (Se–Se–Nb 63°) and 3 K (1 at 3.40, 1 at 3.49 and 1 at 3.81 Å). Se3 has 1 As at 2.40 Å, 1 Nb at 2.65 Å (As–Se–Nb 101°) and 2 K at 3.31 and 3.42 Å. Se5 has 1 Se at 2.43 Å, 2 Nb at 2.63 and 2.88 Å and 4 K at 3.46 to 3.88 Å. Se6 and Se8 have 1 Se at 2.37 to 2.40 Å, 1 Nb at 2.59 to 2.64 Å (Se–Se–Nb 63 to 64°) and 2 K at 3.22 to 3.48 Å. Se7 has 1 Se at 2.37 Å, 2 Nb at 2.60 and 2.82 Å and 2 K at 3.40 and 3.61 Å. Se9 has 2 Se at 2.40 and 2.98 Å, 2 Nb at 2.67 and 2.74 Å and 2 K at 3.55 and 3.82 Å. Se10 has 1 As at 2.41 Å, 1 Nb at 2.64 Å (As–Se–Nb 91°) and 3 K (1 at 3.83, 1 at 3.94 and 1 at 4.00 Å). Se11 has 1 As at 2.48 Å, 1 Nb at 2.71 Å, 1 Se at 2.98 Å and 3 K (1 at 3.60, 1 at 3.61 and 1 at 3.83 Å). The shortest Nb–Nb distance is 3.64 Å.", "Formation energy: −0.715 eV per atom, from bcc K (space group Im-3m), bcc Nb (space group Im-3m), grey As (space group R-3m) and trigonal Se (space group P3_121).", "Magnetism: no moments survive from a start with parallel spins.", "Band gap (PBE+D3): 1.11 eV, indirect, from a point near k = (0, 0.6, 0) to a point near k = (0.87, 0.07, −0.53). The least direct gap is 1.19 eV, at a point near k = (0.78, 0.07, −0.57). Here k is in the reciprocal axes of the conventional cell."]}, "run_times": {"this_calculation": ["The learned potential PET-MAD, first guess at the structure, which DFT may not use (34 atoms): 11 s on 4 vCPUs (AMD EPYC).", "PBE+D3 single point, 2 runs (34 atoms): 18 s (12 k-points, spin-polarised) and 21 s (45 k-points) on 16 vCPUs (AMD EPYC).", "PBE+D3 relaxation (34 atoms, 12 k-points, 9 steps): 26 s on 16 vCPUs (AMD EPYC).", "PBE+D3 single point with band energies, 3 runs (34 atoms, 12 k-points): from 37 s (bands at 30 k-points) to 54 s (bands at 60 k-points) on 16 vCPUs (AMD EPYC), summing to 2.4 min.", "s-dftd3, D3 dispersion energies at several volumes (34 atoms): 1 s on 4 vCPUs (AMD EPYC).", "Together these used 56 vCPU-minutes."]}}